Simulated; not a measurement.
{"formula": "GdNi3Al9", "space_group": "R32", "property": "Mössbauer parameters", "of": {"nucleus": "155Gd"}, "method": {"name": "r²SCAN", "program": "dft", "known_error": "In our tests its isomer shifts missed 17 measured ones by 0.02 mm/s on average, of a range of 0.7."}, "notes": ["The parameters are for atoms at rest. Velocities are for the γ ray of 86.5 keV. The coupling is eQVzz, for the ground level's tabulated quadrupole moment Q of +1270 mb (Stone, IAEA, INDC(NDS)-0833, 2021).", "The isomer shift is against a source in SmPd₃, from the density at the nucleus by a straight line that is fitted to the measured shifts of 17 sites. Thirteen of those sites are in closely related silicides, and none is in an oxide. In our tests on three metals, Vzz was 0.4 to 1.6 times the measured one.", "Spin–orbit coupling is left out, which can move the gradients at and beside Gd. In our tests it moved some heavy elements' by next to nothing, and Bi's in Bi₂Se₃ by over half.", "The gradients are those of the magnetic state, whose order, uneven filling of the orbitals or slight distortion can give a site a gradient or an asymmetry that the structure's symmetry forbids.", "The remaining notes are on the crystal's structure and ground state.", "r²SCAN can choose the wrong magnetic order in a metal."], "caution": "Some of these results are doubtful; see the notes after them.", "structure": {"cell": {"a": 7.255, "c": 27.319}, "sites": [["Gd", "6c", 0, 0, 0.1668], ["Ni", "18f", 0, 0.6606, 0.4179], ["Al", "6c", 0, 0, 0.0518], ["Al", "6c", 0, 0, 0.2819], ["Al", "6c", 0, 0, 0.3867], ["Al", "9d", 0.6658, 0, 0], ["Al", "9e", 0.7923, 0, 0.5], ["Al", "18f", 0, 0.329, 0.5683]], "relaxed_in": "r²SCAN", "starting_structure": "a calculated one from the Materials Project"}, "values": {"sites": {"Gd": {"isomer_shift_mm_per_s": 0.49, "quadrupole_coupling_mm_per_s": -0.17, "Vzz_1e21_V_per_m2": -0.38, "asymmetry": 0, "Vzz_axis": "along c (towards a neighbouring Al)"}}}, "ground_state": {"method": "r²SCAN", "program": "dft", "energy_above_hull_meV_per_atom": 0, "magnetic_order": "antiferromagnetic"}, "notes_on_the_results": {"notes": ["At Gd, a coarser mesh of k-points changes the quadrupole coupling by 0.01 mm/s.", "No hyperfine field is given, since in our tests at Eu and Gd its contact part was 3 to 8 times the whole measured field."]}, "run_times": {"this_property": ["r²SCAN single point with electric field gradients, 2 runs (26 atoms, spin-polarised): 63 s (196 k-points) and 85 s (245 k-points) on 16 vCPUs (AMD EPYC)."]}}